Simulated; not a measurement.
{"formula": "Sc2W2C3", "space_group": "C2/m", "property": "orbital make-up of the electronic states", "method": {"name": "r²SCAN, with Löwdin's projections of the states", "program": "our DFT code", "known_error": "In our tests on 61 crystals, our DFT code and VASP agreed within 0.05 eV on a centre and 1 point on a share nine times in ten, but another choice of orbitals often changes a share by 10 to 60% of itself, and typically moves a centre by 0.1 eV, or by 0.3 for an early metal's d and 0.7 for a metal's p."}, "notes": ["Our DFT code projects the states on free atoms' orbitals, made orthogonal by Löwdin's method, and our own script averages over energy, so counts and shares are approximate.", "A shell's centre is the mean energy of the middle 80% of its filled states, over all its element's atoms, and its marks are the means around their 10% and 90% points. Its count includes its share of the bonds, so a formally empty shell has one too.", "Energies are from the Fermi level, and states are counted down to −17 eV. A shell may have gaps between its marks, so its centre is a mean and needn't be a level. Weight in a distant band can pull a mark far out, and the centre too.", "Densities of states are of both spins, and are converged to about 5%, except beside narrow peaks and in dips. Those at the Fermi level are averaged over about 0.1 eV, so beside a steep edge they take in its tail.", "The rest of the states lies in shells that aren't named, such as most elements' outer s, or in no orbital, as between the atoms. Most metals' empty p shells aren't projected on, so their neighbours' counts and shares take in part of that weight.", "The d shell of Sc is wide enough to take in part of the neighbours' states, so its weight in the filled states and at the Fermi level can be too high.", "These states are calculated without spin–orbit coupling, which would split W 5d."], "values": {"filled_shells": {"Sc 3d": {"electrons_per_atom": 1.8, "centre_eV": -2.83, "lower_mark_eV": null, "upper_mark_eV": -0.7}, "W 5d": {"electrons_per_atom": 4.7, "centre_eV": -3.62, "lower_mark_eV": null, "upper_mark_eV": -0.8}, "C 2p": {"electrons_per_atom": 3.3, "centre_eV": -4.03, "lower_mark_eV": -6.0, "upper_mark_eV": -2.0}}, "states_at_the_fermi_level_per_eV_per_atom": 0.28, "mean_states_per_eV_per_atom_in_ranges_from_the_fermi_level": {"−1.5 to 0 eV": 0.4, "−0.3 to 0 eV": 0.24, "0 to 0.3 eV": 0.39, "0 to 1.5 eV": 0.38}, "shares_at_the_fermi_level_percent": {"W 5d": 54, "Sc 3d": 24, "C 2p": 15, "the rest": 7}, "states_at_the_fermi_level_per_eV_per_atom_of_its_element": {"Sc 3d": 0.24, "W 5d": 0.53, "C 2p": 0.094}}, "structure": {"cell": {"a": 10.975, "b": 3.182, "c": 5.456, "beta": 108.1}, "sites": [["Sc", "4i", 0.3839, 0, 0.1587], ["W", "4i", 0.1482, 0, 0.3346], ["C", "2a", 0, 0, 0], ["C", "4i", 0.2471, 0, 0.7443]], "relaxed_in": "r²SCAN", "starting_structure": "a calculated one from the Open Quantum Materials Database"}, "ground_state": {"method": "r²SCAN", "program": "our DFT code", "energy_above_hull_meV_per_atom": 0, "magnetic_order": "none"}, "notes_on_the_results": {"notes": ["Part of Sc 3d lies far down, among the s bands, which pull its lower mark down to −8.6 eV, so that isn't given as a value.", "Part of W 5d lies far down, among the s bands, which pull its lower mark down to −8.7 eV, so that isn't given as a value.", "Within 1.5 eV of the Fermi level the density of states, per eV and atom and averaged over about 0.1 eV, is highest (0.58) at −1.40 eV. It stays above half of that from −2.12 to −0.48 eV, which reaches beyond those 1.5 eV. Within 1.5 eV of the Fermi level it is lowest (0.23) at −0.20 eV."]}, "run_times": {"this_property": ["Our DFT code, r²SCAN single point with density of states (7 atoms, 1,008 k-points, 6,292-point k-mesh for the density of states): 32 s on 16 vCPUs (AMD EPYC)."]}}